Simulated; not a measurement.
{"formula": "CaSn3Te4", "space_group": "I4/mmm", "property": "relaxed structure and formation energy", "method": {"name": "r²SCAN+rVV10", "program": "our DFT code"}, "notes": ["A learned potential took the relaxation's first steps, and DFT finished it. No distortion of lower symmetry was looked for, except any that an order of spins or orbitals brings, so the crystal may be unstable against one.", "The hull is built from a list of measured and predicted phases of these elements, in the same method. Most of those were relaxed by a learned potential and then loosely by DFT, which in a few left the potential's cell as it was.", "A label such as Sn1 counts that element's sites, in the structure's order.", "The formation energy is relative to fcc Ca, grey Sn and trigonal Te.", "Our list of phases has no other structure of this formula, so none was compared.", "With spin–orbit coupling a gap in r²SCAN+rVV10 is usually too narrow, so it needn't be nearer the real one than the gap without."], "caution": "Some of these results are doubtful; see the notes after them.", "values": {"formation_energy_eV_per_atom": -0.68, "energy_above_hull_meV_per_atom": 14, "cohesive_energy_eV_per_atom": 3.51, "band_gap_eV": 0.26, "gap_is_direct": true, "least_direct_gap_eV": 0.26, "density_g_per_cm3": 5.89, "volume_Å3_per_atom": 31.96, "magnetic_order": "none", "formation_energy_with_spin_orbit_eV_per_atom": -0.668, "band_gap_with_spin_orbit_eV": 0.0, "states_at_fermi_level_with_spin_orbit_per_eV_per_atom": 0.001, "dimensions_of_bonding": 3, "is_polar": false, "nearest_neighbours_Å": {"Ca–Te": 3.17, "Sn–Te": 3.17}, "neighbours": {"Ca": "6 Te (4 at 3.17 and 2 at 3.18 Å) [CaTe₆ octahedron]", "Sn1": "6 Te (4 at 3.17 and 2 at 3.18 Å) [SnTe₆ octahedron]", "Sn2": "6 Te (4 at 3.17 and 2 at 3.18 Å) [SnTe₆ octahedron]", "Te1": "2 Ca at 3.17 Å and 4 Sn (2 at 3.17 and 2 at 3.18 Å)", "Te2": "5 Sn (4 at 3.17 and 1 at 3.18 Å) and 1 Ca at 3.18 Å"}, "lowest_mixture_of_other_formulas": [{"formula": "SnTe", "space_group": "Fm-3m", "share_of_atoms": 0.75, "formation_energy_eV_per_atom": -0.283, "structure_is_from": "the Materials Project"}, {"formula": "CaTe", "space_group": "Fm-3m", "share_of_atoms": 0.25, "formation_energy_eV_per_atom": -1.927, "structure_is_from": "the Materials Project"}], "energy_above_that_mixture_meV_per_atom": 14}, "structure": {"cell": {"a": 6.34, "c": 12.72}, "sites": [["Ca", "2a", 0, 0, 0], ["Sn", "2b", 0, 0, 0.5], ["Sn", "4d", 0, 0.5, 0.25], ["Te", "4c", 0, 0.5, 0], ["Te", "4e", 0, 0, 0.2502]], "relaxed_in": "r²SCAN+rVV10", "before_relaxation": {"source": "a calculated one from the Open Quantum Materials Database", "space_group": "Cmcm", "cell": {"a": 9.053, "b": 9.054, "c": 12.843}, "sites": [["Ca", "4c", 0, 0.2494, 0.25], ["Sn", "4c", 0, 0.7555, 0.25], ["Sn", "8e", 0.2555, 0, 0], ["Te", "8f", 0, 0.2486, 0.0005], ["Te", "8g", 0.2489, 0.5006, 0.25]]}}, "notes_on_the_results": {"notes": ["The values with spin–orbit coupling rest on a further run, with no atom moved. All the others leave it out. In our tests on six compounds, our DFT code and VASP differed by 0.01 eV per atom on average in the coupling's effect on the formation energy. The states at the Fermi level that it has with the coupling are averaged over about 0.1 eV, and the mesh of k-points doesn't resolve so few.", "With a gap as narrow as this crystal's, r²SCAN+rVV10 can put the wrong valley lowest, as it does in Ge.", "The crystal's relaxation began in space group Cmcm with 16 atoms in the primitive cell, and ended within 0.03 Å of the higher symmetry of space group I4/mmm.", "Through its 6 Te, Ca shares edges with 12 Sn, and corners with 4 Ca (Ca–Te–Ca 180°) and 2 Sn. Through its 6 Te, Sn1 shares edges with 4 Ca and 8 Sn, and corners with 2 Ca and 4 Sn (Sn–Te–Sn 180°). Through its 6 Te, Sn2 shares edges with 4 Ca and 8 Sn, and corners with 6 Sn (Sn–Te–Sn 180°).", "No moments survive from a start with parallel spins.", "The band gap is direct, at the zone-boundary point k = (0.5, 0.5, 0). Here k is in the reciprocal axes of the conventional cell.", "With spin–orbit coupling it has no gap, as the valence and conduction bands touch.", "In r²SCAN+rVV10, a gap as narrow as this crystal's is often half the real one, or less."], "on_the_method": {"known_error": "On compounds with a large volume per atom in our tests, it missed measured formation enthalpies by 0.06 eV per atom and volumes by 1.7% on average. Its competing phases and elements may have used any of our builds. Put on one zero, their energies agreed within 0.13 meV per atom in nine of ten, but about one magnetic run in fifty ended in another state."}}, "run_times": {"relaxation_and_ground_state": ["The learned potential PET-MAD, first guess at the structure, which DFT may not use (16 atoms): 12 s on 4 vCPUs (Intel Xeon).", "Our DFT code, r²SCAN+rVV10 single point, 7 runs: from 10 s (8 atoms, 147 k-points) to 33 s (16 atoms, 32 k-points, spin-polarised, light settings) on 4 vCPUs (AMD EPYC), summing to 2.0 min.", "Our DFT code, r²SCAN+rVV10 relaxation, 3 runs: from 7 s (8 atoms, 147 k-points, 4 steps) to 31 s (16 atoms, 48 k-points, 8 steps) on 16 vCPUs (AMD EPYC), summing to 56 s.", "Our DFT code, r²SCAN+rVV10 relaxation (8 atoms, 36 k-points, 4 steps): 13 s on 4 vCPUs (AMD EPYC).", "Our DFT code, r²SCAN+rVV10 single point with band energies (8 atoms, 96 k-points, bands at 96 k-points): 12 s on 16 vCPUs (AMD EPYC).", "Our DFT code, r²SCAN+rVV10 single point with band energies, 2 runs (8 atoms, 96 k-points, bands at 8 k-points): 12 to 14 s each on 4 vCPUs (AMD EPYC).", "Our DFT code, r²SCAN+rVV10+SOC single point with band energies (8 atoms, 4×4×4 k-mesh, bands at 9 k-points): 10 s on 16 vCPUs (AMD EPYC).", "Our DFT code, r²SCAN+rVV10+SOC single point with density of states (8 atoms, 75 k-points, 600-point k-mesh for the density of states): 14 s on 16 vCPUs (AMD EPYC).", "Together these used 36 vCPU-minutes."]}}